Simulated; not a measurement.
{"formula": "SrCu2GeS4", "space_group": "P3_221", "property": "point defect", "of": {"defect": "Cu on Sr's site"}, "method": {"name": "DD-RSH-CAM supercell at one k-point, with the atoms held where r²SCAN left them after a search in PBEsol, and corrected for its size", "program": "VASP 6.6.1, with our DFT code for the band gap and the permittivities, and pydefect 0.10.1 for the correction", "known_error": "This sort of defect wasn't checked systematically, but donors' levels deeper than 0.1 eV were 0.4 eV from measured ones on average, and anion vacancies' 0.2 eV."}, "notes": ["Charges from +1 to −3 were calculated, in a supercell of 72 atoms whose images lie 10.6 Å apart. There, at one mean-value k-point, away from Γ, VASP relaxed 17 defect structures with PBEsol, and then, with r²SCAN, the best at each charge that the defect held. A relaxation stops, often at its first step in the second functional, once it is predicted to gain under 4 meV more in the first or 8 meV in the second, and that gain is counted. One that runs out of steps may have up to 50 meV left. The size correction (after Kumagai and Oba) uses a static permittivity of 10.7 to 11.0 by axis.", "Where Cu has a partly filled d or f shell, its levels are less sure, since its structures and spins come from semilocal functionals, and a hybrid too can misplace such a shell.", "Only the nearest neighbours are listed, so longer bonds may be left out.", "The remaining notes are on the crystal's structure and ground state.", "r²SCAN puts Cu's and Ag's filled d levels too high, so such a compound's gap is typically 0.6 to 1.1 eV too narrow, and can close."], "caution": "Some of these results are doubtful; see the notes after them.", "values": {"host_band_gap_eV": 3.03, "stable_charges": null, "transition_levels": [{"charges": "0/-1", "above_valence_band_eV": null, "below_conduction_band_eV": null}, {"charges": "-1/-3", "above_valence_band_eV": null, "below_conduction_band_eV": null}]}, "structure": {"cell": {"a": 6.138, "c": 15.208}, "sites": [["Sr", "3a", 0.4454, 0, "2/3"], ["Cu", "6c", 0.0752, 0.4237, 0.5782], ["Ge", "3b", 0.2854, 0, "1/6"], ["S", "6c", 0.0371, 0.5277, 0.948], ["S", "6c", 0.1022, 0.7674, 0.5022]], "relaxed_in": "r²SCAN", "starting_structure": "a measured one from the Crystallography Open Database"}, "ground_state": {"method": "r²SCAN", "program": "our DFT code", "energy_above_hull_meV_per_atom": 0, "magnetic_order": "none"}, "notes_on_the_results": {"notes": ["VASP then ran DD-RSH-CAM on four of the defect's structures and on the perfect cell, with the atoms held. Those are the states that were stable in r²SCAN or might become so, with any other spin that lay lowest in PBEsol but that neither of the two could hold, and the hybrid hasn't tested any other charge. The valence-band top is the perfect cell's highest level, moved by r²SCAN's step from its k-point to the true top, and the gap of 3.0 eV is DD-RSH-CAM's by our DFT code. DD-RSH-CAM's share of exact exchange falls from 100% at short range to 14% at long range, which is the inverse of the crystal's electronic permittivity, and is half way between at 0.4 Å. In our tests DD-RSH-CAM gives Cu₂O its measured gap, but makes those of CuCl, CuBr and CuI 0.5 to 0.8 eV too wide.", "As the Fermi level rises through the gap, the defect's charge seems to go from 0 to −1, then −3. (0/−1) isn't settled, and came out 0.71 eV above the valence-band top and 2.33 eV below the conduction-band bottom. (−1/−3) isn't settled: at a charge of −2, the search for a trapped hole found only one that has at most a quarter of its orbital on any one atom, and whose depth this method can't give. Such a carrier can still be a small polaron that one atom shares with its neighbours. By r²SCAN or r²SCAN+rVV10, with the self-interaction taken out, most that we examined had over two thirds of their orbital on seven atoms. Whatever that state's energy, the charges −1 and −3 cross 2.86 eV above the valence-band top and 0.17 eV below the conduction-band bottom. The charge of −1 may not be stable at all, since the state at a charge of −2 may lie lower. No positive state was found to be stable in the gap (though the crossing (+1/0) lies only 0.45 eV inside the valence band).", "Counting from the valence-band top, the study from r²SCAN's energies, in HSE06's gap of 2.4 eV, has (0/−1) at 0.03 eV; (−1/−3) unsettled at 1.99 eV. That puts (0/−1) 2.36 eV below HSE06's conduction-band bottom.", "At a charge of −1, it has 3 S at 2.27 to 2.39 Å and 3 Cu at 2.53 to 3.44 Å, where Sr had 8 S at 3.11 to 3.20 Å and 6 Cu at 3.38 to 3.76 Å (of which 3 Cu are now 3.98 to 4.22 Å away and 5 S are now 3.40 to 4.41 Å away), and lies 1.4 Å off the site. At a charge of 0, with one unpaired electron and 83% of the atoms' spin on one Cu, it has 3 S at 2.27 to 2.39 Å and 3 Cu at 2.60 to 3.37 Å, where Sr had 8 S at 3.11 to 3.20 Å and 6 Cu at 3.38 to 3.76 Å (of which 3 Cu are now 4.05 to 4.16 Å away and 5 S are now 3.49 to 4.32 Å away), and lies 1.4 Å off the site. At a charge of −3, it has 3 S at 2.22 to 2.35 Å and 4 Cu at 2.41 to 3.88 Å, where Sr had 8 S at 3.11 to 3.20 Å and 6 Cu at 3.38 to 3.76 Å (of which 2 Cu are now 4.16 to 4.26 Å away and 5 S are now 3.36 to 4.58 Å away), and lies 1.5 Å off the site, and one S atom has moved 1.5 Å off its site.", "At a charge of −3, DD-RSH-CAM leaves a force of 1.2 eV/Å, net of any in the perfect cell, on an atom, so that state might gain up to some tenths of an eV by relaxing.", "The remaining notes are on the crystal's structure and ground state.", "The crystal's relaxation began in space group P3_2 with 24 atoms in the primitive cell, and ended within 0.03 Å of the higher symmetry of space group P3_221.", "An estimate puts this formula's other structure higher. It rests on a stored DFT result in ABINIT's r²SCAN, shifted by a fit to the scale of our DFT code's r²SCAN. Only the shift depends on a structure that a learned potential relaxed."]}, "run_times": {"this_property": ["Our DFT code, r²SCAN DFPT permittivity and Born charges with their ground state (24 atoms, 36 k-points, further k-points of its own for the field's response): 90 s on 16 vCPUs (AMD EPYC).", "Our DFT code, RPA@r²SCAN dielectric matrix at one q-point with its ground state (24 atoms, 4 k-points, 2,070 empty bands, 150 eV screening cutoff): 1.7 min on 16 vCPUs (AMD EPYC).", "Our DFT code, DD-RSH-CAM single point (24 atoms, 32 k-points): 3.6 min on 16 vCPUs (Intel Xeon).", "Our DFT code, DD-RSH-CAM's screened stand-in single point with band energies (24 atoms, 32 k-points, bands at 4 k-points): 7.0 min on 16 vCPUs (AMD EPYC).", "Our DFT code, r²SCAN single point, 2 runs (24 atoms): 23 s (72 k-points) and 28 s (32 k-points) on 4 vCPUs.", "Our DFT code, HSE06 single point with band energies (24 atoms, 32 k-points, bands at 4 k-points): 4.4 min on 16 vCPUs (AMD EPYC).", "Our DFT code, r²SCAN single point with band energies (24 atoms, 50 k-points, bands at 4 k-points): 16 s on 16 vCPUs (AMD EPYC).", "Our DFT code, r²SCAN DFPT Γ-point phonons, permittivity and Born charges with their ground state (24 atoms, 36 k-points, further k-points of its own for the field's response): 4.0 min on 16 vCPUs (Intel Xeon).", "pydefect, finite-size charge corrections, 26 runs: 2 to 6 s each on 4 vCPUs, summing to 76 s.", "Its runs, timed or not, include those on the perfect crystal, and the semilocal search for the defect's structures."]}}